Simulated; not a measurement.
{"formula": "Mg2NbIn4", "space_group": "I4/mmm", "property": "electric field gradients and quadrupole couplings", "method": {"name": "r²SCAN", "program": "dft", "known_error": "In our tests on 74 crystals, 83 quadrupole couplings of various elements lay typically 10% from the measured ones, and within 25% four times in five, though small ones can be far off."}, "notes": ["The gradients are for atoms at rest. Vzz is the tensor's principal value of largest size. A coupling is the size of eQVzz/h, for the isotope's tabulated quadrupole moment Q (Stone, IAEA, INDC(NDS)-0833, 2021).", "Spin–orbit coupling is left out, which can move the gradients at and beside In. In our tests it moved some heavy elements' by next to nothing, and Bi's in Bi₂Se₃ by over half."], "caution": "Some of these results are doubtful; see the notes after them.", "structure": {"cell": {"a": 6.175, "c": 8.322}, "sites": [["Mg", "4c", 0, 0.5, 0], ["Nb", "2a", 0, 0, 0], ["In", "8f", 0.25, 0.25, 0.25]], "relaxed_in": "r²SCAN", "starting_structure": "a calculated one from the Alexandria database"}, "values": {"sites": {"Mg": {"Vzz_1e21_V_per_m2": -1.59, "asymmetry": 0.56, "isotope": "25Mg", "quadrupole_coupling_size_MHz": 7.65, "highest_NQR_line_MHz": 2.18}, "Nb": {"Vzz_1e21_V_per_m2": 1.75, "asymmetry": 0.0, "isotope": "93Nb", "quadrupole_coupling_size_MHz": 13.5, "highest_NQR_line_MHz": 2.25}, "In": {"Vzz_1e21_V_per_m2": -14.6, "asymmetry": 0.62, "Vzz_axis": "towards a neighbouring Nb", "isotope": "115In", "quadrupole_coupling_size_MHz": 273, "highest_NQR_line_MHz": 44.1}}}, "ground_state": {"method": "r²SCAN", "program": "dft", "energy_above_hull_meV_per_atom": 46, "magnetic_order": "none"}, "notes_on_the_results": {"notes": ["By Löwdin's projections, In's p orbital along the axis of Vzz holds 0.94 electrons, and the two across it 0.75 each on average. These counts move charge from anions to cations, so they compare only between sites with like neighbours, and to about 0.03 electron. In our tests an imbalance of under 0.2 electron followed the gradient poorly.", "At Mg and Nb, a coarser mesh of k-points may change the gradient by up to a quarter, or by 0.04 × 10²¹ V/m² where it is small."]}, "run_times": {"this_property": ["r²SCAN single point with electric field gradients (7 atoms, 14×14×14 k-mesh): 10 s on 16 vCPUs (AMD EPYC).", "r²SCAN single point with electric field gradients (7 atoms, 1,152 k-points): 15 s on 4 vCPUs (AMD EPYC).", "r²SCAN single point (7 atoms, 8×8×8 k-mesh): 15 s on 4 vCPUs (Intel Xeon).", "Together these used 4.7 vCPU-minutes."]}}